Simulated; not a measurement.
{"formula": "C13H15ClN2O", "space_group": "P2_1", "property": "relaxed structure and formation energy", "method": {"name": "r²SCAN+rVV10", "program": "dft", "known_error": "On molecular and organic crystals with hydrogen in our tests, none with a Hubbard U, it put 14 formation energies 0.1 eV per atom below their measured enthalpies, and made volumes 5% too small, on average. Its competing phases and elements may have used any of our builds. Put on one zero, their energies agreed within 0.13 meV per atom in nine of ten, but about one magnetic run in fifty ended in another state."}, "notes": ["The hull is built from a list of measured and predicted phases of these elements, in the same method. Most of those were relaxed by a learned potential and then loosely by DFT, which in a few left the potential's cell as it was.", "The formation energy leaves out zero-point energy, which matters with so much hydrogen, and in our tests those of compounds rich in N–H bonds lay 0.06 to 0.19 eV per atom below their measured enthalpies.", "The cohesive energy is relative to free atoms, and not to free molecules.", "An organic compound can lie far above the hull and still keep, since its bonds change only over high barriers.", "The groups are judged by their atoms' distances, and leave out bonds to metals.", "A label such as C1 counts that element's sites, in the structure's order.", "The formation energy is relative to graphite, H₂ molecules, O₂ molecules, N₂ molecules and Cl₂ molecules.", "Our list of phases has no other structure of this formula, so none was compared.", "In a crystal of molecules, the gap in r²SCAN+rVV10 was typically 35 to 45% narrower than by G₀W₀ in our tests."], "structure": {"cell": {"a": 8.603, "b": 6.962, "c": 9.528, "beta": 94.45}, "sites": [["C", "2a", 0.015, 0, 0.1721], ["C", "2a", 0.0356, 0.138, 0.626], ["C", "2a", 0.0672, 0.1572, 0.785], ["C", "2a", 0.12, 0.3575, 0.8357], ["C", "2a", 0.3113, 0.3596, 0.2717], ["C", "2a", 0.3413, 0.3134, 0.0143], ["C", "2a", 0.3679, 0.8109, 0.6714], ["C", "2a", 0.3767, 0.3797, 0.4071], ["C", "2a", 0.395, 0.7578, 0.0446], ["C", "2a", 0.4032, 0.3184, 0.1593], ["C", "2a", 0.4331, 0.7949, 0.8114], ["C", "2a", 0.4479, 0.2808, 0.9137], ["C", "2a", 0.4621, 0.8545, 0.5663], ["H", "2a", 0.0003, -0.0088, 0.5983], ["H", "2a", 0.037, 0.6191, 0.1615], ["H", "2a", 0.0571, 0.734, 0.416], ["H", "2a", 0.0832, 0.9824, 0.2731], ["H", "2a", 0.092, 0.964, 0.0887], ["H", "2a", 0.1455, 0.7091, 0.8728], ["H", "2a", 0.1109, 0.3232, 0.0534], ["H", "2a", 0.1406, 0.1689, 0.5721], ["H", "2a", 0.1573, 0.0545, 0.8223], ["H", "2a", 0.2082, 0.4129, 0.7691], ["H", "2a", 0.1864, 0.3769, 0.2524], ["H", "2a", 0.2431, 0.7928, 0.6505], ["H", "2a", 0.3061, 0.4166, 0.4924], ["H", "2a", 0.3141, 0.7296, 0.1243], ["H", "2a", 0.4113, 0.2711, 0.8029], ["O", "2a", 0.0316, 0.695, 0.84], ["N", "2a", 0.1891, 0.3509, 0.9802], ["N", "2a", 0.3333, 0.7636, 0.9132], ["Cl", "2a", 0.3805, 0.8814, 0.3952]], "relaxed_in": "r²SCAN+rVV10", "before_relaxation": {"source": "a measured one from the Crystallography Open Database", "space_group": "P2_1", "cell": {"a": 8.761, "b": 7.076, "c": 9.662, "beta": 95.64}, "sites": [["C", "2a", 0.0128, 0, 0.1733], ["C", "2a", 0.0369, 0.1469, 0.6262], ["C", "2a", 0.0705, 0.1636, 0.7842], ["C", "2a", 0.1213, 0.3618, 0.8354], ["C", "2a", 0.3129, 0.3608, 0.2696], ["C", "2a", 0.342, 0.3188, 0.0148], ["C", "2a", 0.3711, 0.8125, 0.6686], ["C", "2a", 0.3773, 0.3769, 0.4045], ["C", "2a", 0.3983, 0.7637, 0.0389], ["C", "2a", 0.4039, 0.3226, 0.1594], ["C", "2a", 0.4359, 0.7988, 0.8093], ["C", "2a", 0.4466, 0.2869, 0.9174], ["C", "2a", 0.4635, 0.8535, 0.5668], ["H", "2a", 0.0053, 0.0173, 0.6019], ["H", "2a", 0.023, 0.628, 0.1721], ["H", "2a", 0.0455, 0.7346, 0.4062], ["H", "2a", 0.0719, 0.9866, 0.2655], ["H", "2a", 0.0815, 0.9651, 0.102], ["H", "2a", 0.1242, 0.7047, 0.8719], ["H", "2a", 0.1263, 0.3291, 0.0411], ["H", "2a", 0.1296, 0.1782, 0.5818], ["H", "2a", 0.1519, 0.072, 0.8159], ["H", "2a", 0.1994, 0.41, 0.7753], ["H", "2a", 0.2052, 0.3755, 0.2497], ["H", "2a", 0.2643, 0.7932, 0.6458], ["H", "2a", 0.3151, 0.4035, 0.4773], ["H", "2a", 0.3311, 0.743, 0.1088], ["H", "2a", 0.412, 0.2811, 0.8212], ["O", "2a", 0.0303, 0.6927, 0.8461], ["N", "2a", 0.1911, 0.3553, 0.9797], ["N", "2a", 0.336, 0.768, 0.9076], ["Cl", "2a", 0.3831, 0.8775, 0.3953]]}}, "values": {"formation_energy_eV_per_atom": -0.148, "energy_above_hull_meV_per_atom": 192, "cohesive_energy_eV_per_atom": 4.8, "band_gap_eV": 2.75, "gap_is_direct": true, "least_direct_gap_eV": 2.75, "density_g_per_cm3": 1.46, "volume_Å3_per_atom": 8.89, "magnetic_order": "none", "covalent_groups_of_non_metals_per_formula_unit": {"C13H15ClN2O": 1}, "dimensions_of_bonding": 0, "is_polar": true, "nearest_neighbours_Å": {"H–O": 1.01, "H–N": 1.02, "C–H": 1.08, "C–N": 1.32, "C–C": 1.37, "C–Cl": 1.73}, "neighbours": {"C1": "2 H at 1.09 and 1.10 Å (107° apart), 1 O at 1.42 Å and 1 C at 1.52 Å (O–C–C 114°)", "C2": "3 H at 1.09 Å and 1 C at 1.52 Å", "C3": "2 H at 1.09 and 1.10 Å (106° apart) and 2 C at 1.52 and 1.53 Å (C–C–C 115°)", "C4": "1 H at 1.10 Å, 1 N at 1.46 Å and 2 C at 1.52 and 1.53 Å", "C5, C7, C8 and C12": "1 H at 1.08 Å and 2 C at 1.37 to 1.41 Å (C–C–C 119 to 121°)", "C6 and C11": "1 N at 1.35 to 1.36 Å and 2 C at 1.40 to 1.44 Å", "C9": "1 H at 1.09 Å, 1 N at 1.32 Å and 1 C at 1.39 Å (N–C–C 125°)", "C10": "3 C (1 at 1.41, 1 at 1.42 and 1 at 1.44 Å)", "C13": "2 C at 1.37 and 1.40 Å (122° apart) and 1 Cl at 1.73 Å", "H1, H2, H3, H4, H5, H8, H9, H10, H11, H12, H13, H14 and H15": "1 C at 1.08 to 1.10 Å", "H6": "1 O at 1.01 Å, facing 1 N at 1.68 Å (O–H···N 171°)", "H7": "1 N at 1.02 Å, facing 1 O at 1.88 Å (N–H···O 162°)", "O": "1 H at 1.01 Å and 1 C at 1.42 Å", "N1": "1 H at 1.02 Å and 2 C at 1.35 and 1.46 Å (C–N–C 123°)", "N2": "2 C at 1.32 and 1.36 Å (117° apart)", "Cl": "1 C at 1.73 Å"}, "lowest_mixture_of_other_formulas": [{"formula": "C", "share_of_atoms": 0.359}, {"formula": "CH4", "space_group": "I-43m", "share_of_atoms": 0.234, "formation_energy_eV_per_atom": -0.258, "structure_is_from": "the Materials Project"}, {"formula": "NH3·H2O", "space_group": "Pbca", "share_of_atoms": 0.219, "formation_energy_eV_per_atom": -0.675}, {"formula": "NH4Cl", "space_group": "P-43m", "share_of_atoms": 0.188, "formation_energy_eV_per_atom": -0.706, "structure_is_from": "the Materials Project"}], "energy_above_that_mixture_meV_per_atom": 192}, "measured": ["Measured at 120 K: a = 8.761 Å, b = 7.076 Å, c = 9.662 Å and β = 95.64° (Kaiser et al., CrystEngComm, 2009; COD 7200873). The relaxed volume is 4.5% smaller. In the measured cell, the relaxed fractional coordinates put every atom but H within 0.08 Å of its measured place, and every H within 0.24 Å. A measured place of H is often rough, above all where it was found with X-rays, which hardly see H and put it too near the atom that it is bonded to."], "notes_on_the_results": {"notes": ["DFT reaches this structure both by itself and after a learned potential has taken the relaxation's first steps. No distortion of lower symmetry was looked for, except any that an order of spins or orbitals brings, so the crystal may be unstable against one.", "The strongest bonds, judged by their lengths, form separate C₁₃H₁₅ON₂Cl groups, and the shortest contact between those is H–N at 1.68 Å. Between atoms other than H it is O–N at 2.68 Å.", "No moments survive from a start with parallel spins.", "The band gap is direct, at the zone-boundary point k = (0.5, 0, −0.5). Here k is in the reciprocal axes of the conventional cell."]}, "run_times": {"relaxation_and_ground_state": ["The learned potential PET-MAD, first guess at the structure, which DFT may not use (64 atoms): 30 s on 4 vCPUs (Intel Xeon).", "r²SCAN+rVV10 single point, 2 runs (64 atoms, spin-polarised): 13 s (16 k-points) and 15 s (18 k-points) on 16 vCPUs (AMD EPYC).", "r²SCAN+rVV10 relaxation, 4 runs (64 atoms): from 14 s (12 k-points, 5 steps) to 78 s (18 k-points, 14 steps) on 16 vCPUs, summing to 2.3 min.", "r²SCAN+rVV10 single point with band energies, 2 runs (64 atoms, 16 k-points): 15 s (bands at 24 k-points) and 35 s (bands at 70 k-points) on 16 vCPUs (AMD EPYC).", "Together these used 59 vCPU-minutes."]}}